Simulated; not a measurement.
{"material": "amorphous Sc₀.₉Ti₀.₁O₁.₅₅ on 4H-SiC", "family": "amorphous insulators on GaN and silicon carbide", "design": {"channel": "4H-SiC", "host": "Sc", "guest": "Ti", "share": 0.1, "nitrogen": 0}, "what": "one cell of amorphous Sc₀.₉Ti₀.₁O₁.₅₅", "formula": "Sc38Ti4O65", "method": "Quenched from the melt with the learned potential PET-MAD, which also gave the vibrations, and relaxed with its cell in r²SCAN (our DFT code). The gap with vibrations is from one snapshot, so its difference from the gap at rest is noisy. A gap is at Γ. It passes over one filled level for every 20 anions, and up to as many empty ones that are spread over fewer than ten atoms. Our DFT code is version 0.2.0, and VASP is version 6.6.1, in our patched build r10. PET-MAD gives forces in two ways, as the gradient of its energy and by a quicker direct prediction, which needn't agree with it. This cell was quenched with the gradient, and the glasses in the method's own check against measurements with the direct forces. The optical permittivity is from r²SCAN in VASP.", "check_against_measurements": {"summary": "Barriers for holes were compared with 18 photoemission values from three groups, mostly of simple oxides on GaN. A change of insulator within one group's values was 0.63 eV off, against 1.03 eV for predicting no change, but among the metal oxides alone it was hardly better than predicting no change. Barriers for electrons failed the same check (1.6 eV off, no better than no change), and oxynitrides, the interface's own dipole and the other properties are unchecked.", "properties": {"barrier for holes": {"bar": "missed, with an error in a change of 0.63 eV, where 0.5 was allowed and predicting no change gives 1.03", "least_change_taken_as_resolved": "0.65 eV"}}, "failed": {"barrier for electrons": "an error in a change of 1.63 eV, against a bar of 0.50 and 1.60 for predicting no change"}}, "known_limit": "Against 12 measured cases on GaN and SiC, ten of this method's conduction edges were within about 0.8 eV, as often high as low. MgO's was about 3 eV too low, and that of an oxide of Al and Ti 1.5 eV too high. So a change in the barrier for electrons between insulators was no better than predicting none.", "caveats": ["By our own rule, a cell is partly crystallised if its cations' strongest Bragg peak is over half a perfect crystal's. Glassy ones have 0.15 to 0.4 of it, and some lie between.", "The hybrid's gaps of these glasses can miss those of real films by about 2 eV either way. Silica's is 9.9 eV against a measured 8.9 (Afanas'ev and Stesmans, 2000), and MgO's barriers on GaN are 2.3 eV for holes and 0.1 for electrons, against a measured 1.2 and 2.8 (Supardan and colleagues, 2019)."], "quench_ps": 13.8, "partly_crystallised": false, "density_g_cm3": 3.657, "optical_permittivity_zz": 4.3, "gap_ev": {"r2scan": 4.068, "hse06": 5.324, "dielectric_dependent_pbe0": 5.922, "dielectric_dependent_pbe0_with_vibrations": 5.838}, "cations": {"Sc": {"anions_around": 5.921, "median_bond_angstrom": 2.113}, "Ti": {"anions_around": 5.5, "median_bond_angstrom": 1.946}}, "largest_force_left_ev_angstrom": 0.044, "structure_from_learned_potential": {"lattice_angstrom": [[11.007, 0.0, 0.0], [0.0, 11.007, 0.0], [0.0, 0.0, 11.007]], "sites_fractional": [["Sc", 0.102, 0.8244, 0.623], ["Sc", 0.5813, 0.3119, 0.3063], ["Sc", 0.7801, 0.2876, 0.6843], ["O", 0.6992, 0.1076, 0.2624], ["Sc", 0.0419, 0.9079, 0.0461], ["O", 0.6092, 0.5957, 0.7028], ["Sc", 0.5308, 0.5199, 0.5463], ["Sc", 0.7321, 0.5412, 0.8252], ["O", 0.6841, 0.6193, 0.4747], ["O", 0.2831, 0.0092, 0.3723], ["O", 0.4951, 0.9821, 0.8172], ["Sc", 0.2934, 0.3423, 0.7486], ["Ti", 0.5284, 0.2184, 0.5764], ["O", 0.6124, 0.2161, 0.7376], ["O", 0.6693, 0.1429, 0.9663], ["O", 0.1162, 0.6509, 0.6967], ["O", 0.2898, 0.895, 0.5965], ["O", 0.8903, 0.1433, 0.758], ["Sc", 0.622, 0.0126, 0.4373], ["Sc", 0.3564, 0.0698, 0.8925], ["Sc", 0.4903, 0.831, 0.9281], ["Sc", 0.9061, 0.4043, 0.0051], ["O", 0.7389, 0.0908, 0.5653], ["O", 0.9684, 0.798, 0.2517], ["Sc", 0.5907, 0.0936, 0.1148], ["O", 0.2049, 0.4727, 0.3965], ["O", 0.424, 0.7522, 0.773], ["Sc", 0.0149, 0.7079, 0.8617], ["Sc", 0.0795, 0.3496, 0.4818], ["O", 0.9821, 0.5186, 0.4987], ["O", 0.0284, 0.0605, 0.9572], ["Sc", 0.8532, 0.1133, 0.9541], ["O", 0.9416, 0.0609, 0.3492], ["O", 0.9119, 0.7614, 0.0124], ["O", 0.0088, 0.5135, 0.1278], ["O", 0.7557, 0.3588, 0.3159], ["Sc", 0.1424, 0.1302, 0.3126], ["O", 0.4986, 0.0466, 0.5915], ["Sc", 0.37, 0.5526, 0.3128], ["Sc", 0.3206, 0.8252, 0.4214], ["O", 0.1433, 0.6992, 0.9953], ["O", 0.2742, 0.5317, 0.1515], ["O", 0.4448, 0.6653, 0.9967], ["O", 0.3722, 0.2494, 0.6043], ["Sc", 0.8051, 0.4608, 0.4606], ["Sc", 0.4716, 0.8681, 0.6464], ["O", 0.8809, 0.2443, 0.0841], ["O", 0.5749, 0.4817, 0.9206], ["O", 0.5299, 0.174, 0.4109], ["O", 0.8597, 0.5908, 0.3098], ["Sc", 0.8555, 0.2212, 0.2596], ["Ti", 0.7497, 0.8434, 0.0062], ["O", 0.2618, 0.2521, 0.2433], ["O", 0.0538, 0.9997, 0.6039], ["O", 0.7773, 0.9482, 0.8785], ["O", 0.527, 0.6208, 0.234], ["O", 0.1442, 0.4054, 0.6495], ["O", 0.0082, 0.4982, 0.877], ["O", 0.4022, 0.2506, 0.895], ["Ti", 0.8809, 0.6362, 0.1545], ["Sc", 0.5911, 0.2979, 0.9153], ["O", 0.3843, 0.4879, 0.6583], ["O", 0.0684, 0.8708, 0.8101], ["Sc", 0.1638, 0.506, 0.9813], ["Sc", 0.4469, 0.579, 0.8176], ["Sc", 0.7599, 0.7229, 0.6223], ["O", 0.7441, 0.8816, 0.3671], ["O", 0.6362, 0.3569, 0.5478], ["O", 0.9045, 0.2838, 0.5315], ["O", 0.6589, 0.8662, 0.6539], ["O", 0.1374, 0.9985, 0.1717], ["O", 0.7297, 0.7343, 0.1636], ["Sc", 0.6308, 0.7315, 0.335], ["Sc", 0.6061, 0.6054, 0.0703], ["Sc", 0.6714, 0.0291, 0.7426], ["Sc", 0.1442, 0.4007, 0.2192], ["O", 0.3989, 0.0991, 0.0835], ["O", 0.6629, 0.7245, 0.9271], ["O", 0.1438, 0.1807, 0.4893], ["O", 0.026, 0.2907, 0.3051], ["O", 0.8148, 0.4655, 0.661], ["O", 0.3888, 0.6451, 0.4748], ["O", 0.9242, 0.7765, 0.5445], ["O", 0.2985, 0.4802, 0.8709], ["O", 0.6001, 0.9151, 0.0657], ["Sc", 0.9914, 0.6849, 0.4098], ["Sc", 0.3108, 0.9677, 0.1815], ["Sc", 0.3475, 0.2786, 0.0853], ["Sc", 0.2771, 0.0809, 0.5649], ["O", 0.1608, 0.7296, 0.4669], ["O", 0.4762, 0.4319, 0.3845], ["O", 0.1692, 0.337, 0.0428], ["O", 0.7854, 0.5346, 0.0484], ["O", 0.512, 0.8553, 0.4295], ["O", 0.5352, 0.2944, 0.1246], ["Sc", 0.0607, 0.0517, 0.7808], ["Sc", 0.9212, 0.1018, 0.5367], ["O", 0.3267, 0.8913, 0.004], ["O", 0.2331, 0.1175, 0.7616], ["Sc", 0.2357, 0.5687, 0.5619], ["Ti", 0.8675, 0.9293, 0.2704], ["Sc", 0.2969, 0.7114, 0.0832], ["Sc", 0.9907, 0.5134, 0.6896], ["O", 0.8599, 0.9719, 0.1077], ["O", 0.8621, 0.6652, 0.7647], ["O", 0.3163, 0.791, 0.2422], ["O", 0.7767, 0.356, 0.8677]]}, "structure_after_r2scan": {"lattice_angstrom": [[10.648, 0.053, -0.045], [0.053, 11.194, -0.07], [-0.045, -0.07, 11.201]], "sites_fractional": [["Sc", 0.0974, 0.8215, 0.6215], ["Sc", 0.5833, 0.2913, 0.2986], ["Sc", 0.7849, 0.2855, 0.6951], ["O", 0.6889, 0.1384, 0.2364], ["Sc", 0.0909, 0.9013, 0.0249], ["O", 0.6072, 0.6036, 0.7041], ["Sc", 0.5317, 0.5193, 0.5491], ["Sc", 0.7344, 0.5438, 0.8268], ["O", 0.6889, 0.6115, 0.4829], ["O", 0.289, 0.0121, 0.3729], ["O", 0.4891, 0.9814, 0.8222], ["Sc", 0.2957, 0.3468, 0.7415], ["Ti", 0.5335, 0.2189, 0.5766], ["O", 0.6103, 0.2185, 0.7404], ["O", 0.672, 0.1419, 0.9512], ["O", 0.1188, 0.6521, 0.6941], ["O", 0.2814, 0.8973, 0.5934], ["O", 0.8856, 0.1455, 0.7798], ["Sc", 0.6216, 0.9925, 0.4693], ["Sc", 0.3485, 0.0808, 0.8829], ["Sc", 0.4743, 0.8336, 0.9322], ["Sc", 0.9098, 0.4066, 0.0025], ["O", 0.7435, 0.0939, 0.5776], ["O", 0.9728, 0.7929, 0.2535], ["Sc", 0.5883, 0.0948, 0.0963], ["O", 0.2055, 0.4677, 0.3947], ["O", 0.4129, 0.7569, 0.7774], ["Sc", 0.0181, 0.7071, 0.86], ["Sc", 0.0804, 0.3458, 0.4819], ["O", 0.9781, 0.5162, 0.4965], ["O", 0.0486, 0.0558, 0.9555], ["Sc", 0.8642, 0.1075, 0.9661], ["O", 0.9381, 0.0651, 0.3415], ["O", 0.9197, 0.768, 0.0128], ["O", 0.0076, 0.5182, 0.1345], ["O", 0.7558, 0.3563, 0.3223], ["Sc", 0.1439, 0.1293, 0.3106], ["O", 0.4852, 0.0499, 0.5998], ["Sc", 0.3817, 0.5391, 0.3154], ["Sc", 0.3244, 0.8217, 0.4247], ["O", 0.1473, 0.6938, 0.9976], ["O", 0.2768, 0.5287, 0.1562], ["O", 0.4375, 0.6688, 0.998], ["O", 0.3706, 0.2545, 0.596], ["Sc", 0.799, 0.4472, 0.4737], ["Sc", 0.4656, 0.8729, 0.6565], ["O", 0.887, 0.2492, 0.0797], ["O", 0.5714, 0.4874, 0.9169], ["O", 0.5485, 0.1622, 0.4207], ["O", 0.8386, 0.6099, 0.3011], ["Sc", 0.8552, 0.2232, 0.2503], ["Ti", 0.7493, 0.8455, 0.0023], ["O", 0.2645, 0.2509, 0.2396], ["O", 0.0317, 0.9908, 0.6071], ["O", 0.7868, 0.9458, 0.88], ["O", 0.5361, 0.6159, 0.2339], ["O", 0.1442, 0.4064, 0.6453], ["O", 0.01, 0.5029, 0.8766], ["O", 0.3963, 0.2521, 0.8896], ["Ti", 0.8873, 0.6463, 0.1453], ["Sc", 0.5912, 0.3036, 0.9161], ["O", 0.3827, 0.4916, 0.6589], ["O", 0.0768, 0.8678, 0.8121], ["Sc", 0.1688, 0.5072, 0.9837], ["Sc", 0.4415, 0.5852, 0.8161], ["Sc", 0.7514, 0.7245, 0.6278], ["O", 0.7388, 0.8882, 0.3533], ["O", 0.6399, 0.3572, 0.5599], ["O", 0.9057, 0.2856, 0.5405], ["O", 0.6612, 0.8804, 0.6521], ["O", 0.1367, 0.9964, 0.1757], ["O", 0.7281, 0.7392, 0.1511], ["Sc", 0.6648, 0.7101, 0.3268], ["Sc", 0.6052, 0.6093, 0.0651], ["Sc", 0.6775, 0.0372, 0.7577], ["Sc", 0.1421, 0.4011, 0.2218], ["O", 0.3904, 0.0966, 0.0719], ["O", 0.6558, 0.7304, 0.9238], ["O", 0.1321, 0.1715, 0.4887], ["O", 0.0269, 0.2911, 0.308], ["O", 0.817, 0.4625, 0.6721], ["O", 0.3893, 0.6344, 0.4703], ["O", 0.9162, 0.7688, 0.5432], ["O", 0.2988, 0.4766, 0.8686], ["O", 0.5917, 0.9179, 0.0571], ["Sc", 0.9831, 0.6799, 0.4094], ["Sc", 0.3167, 0.9688, 0.1869], ["Sc", 0.3411, 0.2741, 0.0795], ["Sc", 0.2817, 0.0809, 0.5622], ["O", 0.1584, 0.726, 0.4674], ["O", 0.4882, 0.421, 0.3862], ["O", 0.1595, 0.3421, 0.0443], ["O", 0.7898, 0.5445, 0.037], ["O", 0.5094, 0.8459, 0.4614], ["O", 0.5305, 0.2942, 0.1114], ["Sc", 0.053, 0.0471, 0.7773], ["Sc", 0.9258, 0.1053, 0.5231], ["O", 0.2974, 0.8857, 0.0154], ["O", 0.2269, 0.1179, 0.7492], ["Sc", 0.2333, 0.568, 0.5545], ["Ti", 0.8745, 0.9277, 0.2623], ["Sc", 0.2974, 0.7047, 0.1016], ["Sc", 0.9934, 0.5158, 0.6893], ["O", 0.8476, 0.9774, 0.1105], ["O", 0.8619, 0.6681, 0.7645], ["O", 0.3287, 0.7988, 0.2474], ["O", 0.7756, 0.3617, 0.8726]]}, "run_times": ["r²SCAN and HSE06 on the channel's crystal in our DFT code (8 atoms): 8 s on 16 vCPUs (Intel Xeon).", "melt and quench of the insulator on the channel with PET-MAD, 10 runs (282 atoms): 855 to 9,969 s each on 16 vCPUs (AMD EPYC, Intel Xeon).", "r²SCAN relaxation of the stack in our DFT code, 10 runs (378 atoms): 198 to 500 s each on 16 vCPUs (AMD EPYC, Intel Xeon).", "melt, quench and vibrations of the glass with PET-MAD, on its energy's gradient, 6 runs (107 atoms): 2,995 to 6,033 s each on 4 vCPUs (AMD EPYC).", "r²SCAN relaxation of the glass in our DFT code, 6 runs (107 atoms): 121 to 262 s each on 16 vCPUs (AMD EPYC, Intel Xeon).", "levels of the glass in our DFT code, once with HSE06 and twice with dielectric-dependent PBE0, 6 runs (107 atoms): 258 to 455 s each on 16 vCPUs (AMD EPYC, Intel Xeon)."]}